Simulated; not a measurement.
{"formula": "LaTh4Se5", "space_group": "C2/m", "property": "relaxed structure and formation energy", "method": {"name": "r²SCAN+rVV10", "program": "our DFT code"}, "notes": ["A learned potential took the relaxation's first steps, and DFT finished it. No distortion of lower symmetry was looked for, except any that an order of spins or orbitals brings, so the crystal may be unstable against one.", "The values with spin–orbit coupling rest on a further run, with no atom moved. All the others leave it out. In our tests on ThN and ThTe, the coupling raised the formation energy by 0.01 eV per atom in our DFT code, but by 0.06 and 0.03 in VASP.", "The hull is built from a list of measured and predicted phases of these elements, in the same method. Most of those were relaxed by a learned potential and then loosely by DFT, which in a few left the potential's cell as it was.", "In our tests the cohesive energies of Th to Cm missed by up to 1 eV per atom.", "The states at the Fermi level are averaged over about 0.1 eV.", "A label such as Th1 counts that element's sites, in the structure's order.", "The formation energy is relative to double hcp La, fcc Th and trigonal Se.", "Our list of phases has no other structure of this formula, so none was compared.", "Thorium has no stable isotope, so this crystal is radioactive."], "values": {"formation_energy_eV_per_atom": -1.843, "energy_above_hull_meV_per_atom": 10, "cohesive_energy_eV_per_atom": 6.16, "band_gap_eV": 0.0, "states_at_fermi_level_per_eV_per_atom": 0.65, "unenhanced_sommerfeld_coefficient_mJ_per_K2_per_mol_of_atoms": 1.53, "density_g_per_cm3": 9.22, "volume_Å3_per_atom": 26.32, "magnetic_order": "none", "formation_energy_with_spin_orbit_eV_per_atom": -1.831, "band_gap_with_spin_orbit_eV": 0.0, "states_at_fermi_level_with_spin_orbit_per_eV_per_atom": 0.65, "dimensions_of_bonding": 3, "is_polar": false, "nearest_neighbours_Å": {"Th–Se": 2.95, "La–Se": 3.0}, "neighbours": {"La": "6 Se (2 at 3.00 and 4 at 3.01 Å) [LaSe₆ octahedron]", "Th1": "6 Se (1 at 2.95, 4 at 2.97 and 1 at 2.98 Å) [ThSe₆ octahedron]", "Th2": "6 Se (2 at 2.96, 3 at 2.97 and 1 at 2.98 Å) [ThSe₆ octahedron]", "Se1": "6 Th (2 at 2.95 and 4 at 2.96 Å)", "Se2": "5 Th at 2.97 Å and 1 La at 3.00 Å", "Se3": "4 Th (2 at 2.97 and 2 at 2.98 Å) and 2 La at 3.01 Å"}, "lowest_mixture_of_other_formulas": [{"formula": "ThSe", "space_group": "P4/nmm", "share_of_atoms": 0.8, "formation_energy_eV_per_atom": -1.748, "structure_is_from": "our own calculations"}, {"formula": "LaSe", "space_group": "Fm-3m", "share_of_atoms": 0.2, "formation_energy_eV_per_atom": -2.274, "structure_is_from": "the Materials Project"}], "energy_above_that_mixture_meV_per_atom": 10}, "structure": {"cell": {"a": 14.01, "b": 4.179, "c": 10.369, "beta": 119.87}, "sites": [["La", "2a", 0, 0, 0], ["Th", "4i", 0.2002, 0, 0.795], ["Th", "4i", 0.4021, 0, 0.6], ["Se", "2c", 0, 0, 0.5], ["Se", "4i", 0.1997, 0, 0.3039], ["Se", "4i", 0.3962, 0, 0.0999]], "relaxed_in": "r²SCAN+rVV10", "before_relaxation": {"source": "a calculated one from the Alexandria database", "space_group": "C2/m", "cell": {"a": 13.921, "b": 4.236, "c": 10.367, "beta": 119.34}, "sites": [["La", "2a", 0, 0, 0], ["Th", "4i", 0.2005, 0, 0.7956], ["Th", "4i", 0.4019, 0, 0.6], ["Se", "2c", 0, 0, 0.5], ["Se", "4i", 0.1996, 0, 0.3036], ["Se", "4i", 0.3964, 0, 0.1003]]}}, "notes_on_the_results": {"notes": ["Through its 6 Se, La shares edges with 2 La and 10 Th, and corners with 6 Th. Through its 6 Se, Th1 shares edges with 3 La and 9 Th, and corners with 2 La and 4 Th (Th–Se–Th 178 to 180°). Through its 6 Se, Th2 shares edges with 2 La and 10 Th, and corners with 1 La and 5 Th (Th–Se–Th 178 to 180°).", "The relaxed crystal is itself among the listed phases, one from Alexandria.", "No lower state came from starting with parallel or opposed spins."], "on_the_method": {"known_error": "On compounds with a large volume per atom in our tests, it missed measured formation enthalpies by 0.06 eV per atom and volumes by 1.7% on average. Its competing phases and elements may have used any of our builds. Put on one zero, their energies agreed within 0.13 meV per atom in nine of ten, but about one magnetic run in fifty ended in another state."}}, "run_times": {"relaxation_and_ground_state": ["The learned potential PET-MAD, first guess at the structure, which DFT may not use (10 atoms): 15 s on 4 vCPUs (AMD EPYC).", "Our DFT code, r²SCAN+rVV10 single point, 2 runs (10 atoms): 27 s (144 k-points, light settings) and 32 s (36 k-points, spin-polarised) on 4 vCPUs (Intel Xeon).", "Our DFT code, r²SCAN+rVV10 single point, 11 runs: from 8 s (10 atoms, 144 k-points, spin-polarised, light settings) to 2.5 min (20 atoms, 72 k-points, spin-polarised, light settings) on 16 vCPUs (Intel Xeon), summing to 5.5 min.", "Our DFT code, r²SCAN+rVV10 relaxation, 2 runs (10 atoms): 16 s (144 k-points, 5 steps) and 39 s (400 k-points, 6 steps) on 16 vCPUs (Intel Xeon).", "Our DFT code, r²SCAN+rVV10 single point with band energies (10 atoms, 200 k-points, bands at 241 k-points): 32 s on 16 vCPUs (Intel Xeon).", "Our DFT code, r²SCAN+rVV10 single point with density of states (10 atoms, 81 k-points, 648-point k-mesh for the density of states): 51 s on 16 vCPUs (Intel Xeon).", "Our DFT code, r²SCAN+rVV10+SOC single point with density of states (10 atoms, 81 k-points, 648-point k-mesh for the density of states): 62 s on 16 vCPUs (Intel Xeon).", "Together these used 2.4 vCPU-hours."]}}